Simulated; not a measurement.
{"formula": "Rh2Sn", "space_group": "Pnma", "property": "Mössbauer parameters", "of": {"nucleus": "119Sn"}, "method": {"name": "r²SCAN", "program": "dft", "known_error": "In our tests its isomer shifts missed 27 measured ones by 0.12 mm/s on average, and its splittings were typically a quarter off, and too large for tin(II)."}, "notes": ["The parameters are for atoms at rest. The splitting has the sign of eQVzz, for the excited nucleus's tabulated quadrupole moment Q of −132 mb (Stone, IAEA, INDC(NDS)-0833, 2021).", "The hyperfine field rests on the calculated magnetic order, leaves out its orbital and dipolar parts, and isn't given as a value. At Sb in Pd₂MnSb it was 15% too large (Phys. Rev. C 13, OSTI 7362589).", "The isomer shift is against CaSnO₃ or SnO₂, from the density at the nucleus by a straight line that is fitted to measured shifts. How well it ranks similar crystals hasn't been tested.", "Spin–orbit coupling is left out, which can move the gradients at and beside Sn. In our tests it moved some heavy elements' by next to nothing, and Bi's in Bi₂Se₃ by over half.", "The gradients are those of the magnetic state, whose order, uneven filling of the orbitals or slight distortion can give a site a gradient or an asymmetry that the structure's symmetry forbids."], "caution": "The crystal's structure or ground state is in some doubt; see the notes after the results.", "values": {"sites": {"Sn": {"isomer_shift_mm_per_s": 1.38, "quadrupole_splitting_mm_per_s": -0.84, "Vzz_1e21_V_per_m2": 10.1, "asymmetry": 0.13, "Vzz_axis": "at 88° to its shortest bond (to Rh)", "contact_hyperfine_field_T": null}}}, "structure": {"cell": {"a": 5.544, "b": 4.235, "c": 8.039}, "sites": [["Rh", "4c", 0.0463, 0.25, 0.2245], ["Rh", "4c", 0.1688, 0.25, 0.5694], ["Sn", "4c", 0.1907, 0.25, 0.8988]], "relaxed_in": "r²SCAN", "starting_structure": "a measured one from the Crystallography Open Database"}, "ground_state": {"method": "r²SCAN", "program": "dft", "energy_above_hull_meV_per_atom": 0, "magnetic_order": "ferromagnetic", "kind_of_order_is_decided_in_this_method": false}, "notes_on_the_results": {"notes": ["At Sn the calculation gives a contact hyperfine field of −1.3 T, counted as positive along the crystal's net spin moment.", "By Löwdin's projections, Sn's valence shell holds 1.29 s and 2.63 p electrons, of which the p orbital along the axis of Vzz holds 0.82 electrons, and the two across it 0.91 each on average. These counts move charge from anions to cations, so they compare only between sites with like neighbours, and to about 0.03 electron. So small an imbalance says little about the gradient. In a few test crystals an s electron was worth about +3.6 mm/s of shift, and a p electron −0.4.", "The remaining notes are on the crystal's structure and ground state.", "The magnetic order is undecided, since the lowest states are too close to rank with confidence. DFT often gives a metal weak moments that the real one lacks, so this one's may not be real."]}, "run_times": {"this_property": ["r²SCAN single point with electric field gradients, 2 runs (12 atoms, spin-polarised): 38 s (490 k-points) and 41 s (960 k-points) on 16 vCPUs (AMD EPYC).", "r²SCAN single point (12 atoms, 490 k-points, spin-polarised): 35 s on 16 vCPUs (AMD EPYC).", "Together these used 30 vCPU-minutes."]}}